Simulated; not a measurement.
{"formula": "KMgPO4·H2O", "space_group": "Pmn2_1", "property": "large polarons", "method": {"name": "r²SCAN, by Fröhlich's model and Feynman's solution of it, from the band masses, the Born charges and the vibrations at Γ", "program": "dft", "known_error": "In our tests on six simple semiconductors and halides, the electrons' coupling lay within 20% of the value that follows from measurements in five (listed by Devreese, arXiv:cond-mat/0004497) and was half of it in CuCl (whose measured phonon we took from memory), and holes, edges of d or f bands and compounds of Pb, Bi or Po weren't tested."}, "notes": ["Masses are in electron masses, at the polar phonons' energy from each band edge, and α is the Fröhlich coupling. The model leaves out short-range forces, which can trap a carrier whatever its α.", "Here k is in the reciprocal vectors of the cell that is given.", "The remaining notes are on the crystal's structure and ground state.", "The gap in r²SCAN is typically 20 to 30% too narrow, by our tests."], "caution": "Some of these results are doubtful; see the notes after them.", "values": {"electron_frohlich_coupling": 3.34, "electron_polaron_binding_meV": 186, "electron_polaron_mass_m_e": 0.98, "hole_frohlich_coupling": null, "hole_polaron_binding_meV": null, "hole_polaron_mass_m_e": null, "mean_longitudinal_polar_phonon_meV": 53}, "structure": {"cell": {"a": 5.575, "b": 8.227, "c": 4.753}, "sites": [["K", "2a", 0, 0.0414, 0], ["Mg", "2a", 0, 0.4831, 0.1261], ["H", "4b", 0.1394, 0.3017, 0.5499], ["P", "2a", 0, 0.7105, 0.5575], ["O", "2a", 0, 0.2887, 0.4278], ["O", "2a", 0, 0.6798, 0.8748], ["O", "2a", 0, 0.8915, 0.4952], ["O", "4b", 0.2204, 0.6239, 0.4174]], "relaxed_in": "r²SCAN", "starting_structure": "a measured one from the Crystallography Open Database"}, "ground_state": {"method": "r²SCAN", "program": "dft", "energy_above_hull_meV_per_atom": 0, "magnetic_order": "none"}, "notes_on_the_results": {"notes": ["ε∞ is 2.43 and ε₀ is too large to be sure of, and 1/ε∞ − 1/ε₀, as a mean over directions, is 0.280. The longitudinal polar modes that screen most lie between 19 and 141 meV. One mean stands for them only roughly.", "Electrons, at Γ: the conductivity mass is 0.48, and α uses ⟨√m⟩² = 0.48. Summed over the polar modes, α is 3.34, and with a mean phonon of 53 meV the length √(ħ/2mω) is 12.3 Å. The polaron is bound by 186 meV, and its mass is 0.98.", "Holes, at a point near k = (0.32, 0, 0.36): the conductivity mass is 14, and α uses ⟨√m⟩² = 18. Summed over the polar modes, α is 20.24, and with a mean phonon of 53 meV the length √(ħ/2mω) is 2.0 Å. The polaron is bound by 2460 meV, and its mass is 73000. With the band's anisotropy, the coupling is taken to add to the polaron's mass as α = 23.35 would in a round band. By direction and band, the masses run from about 9.1 to 48 or more, so one mass stands for them only roughly. The polaron's binding and mass are unsure, since so strongly coupled a carrier may well trap itself and hop, which a large polaron's model doesn't describe. None of these numbers for the holes counts as a value, since in r²SCAN another valley at a point near k = (0, 0.13, 0.41), or a flat stretch of the band, lies within 0.05 eV of their edge, and the model leaves that out.", "In this method a strain lowers the structure's energy, so it is mechanically unstable, and these values are for it undistorted."]}, "run_times": {"this_property": ["r²SCAN DFPT Γ-point phonons, permittivity and Born charges with their ground state (20 atoms, 48 k-points, further k-points of its own for the field's response): 44 s on 16 vCPUs (AMD EPYC).", "r²SCAN single point with band energies, 2 runs (20 atoms, 48 k-points): 12 s (bands at 56 k-points) and 21 s (bands at 197 k-points) on 16 vCPUs (AMD EPYC).", "r²SCAN single point with band energies, 3 runs (20 atoms, 48 k-points): from 10 s (bands at 1 k-point) to 18 s (bands at 14 k-points) on 4 vCPUs (AMD EPYC), summing to 44 s.", "Together these used 23 vCPU-minutes."]}}